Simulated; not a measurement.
{"series": "Guests making the same hops into vacancies of amorphous W₂N, in which only the guest changes", "guest": "Nb", "host": "amorphous W₂N", "what": "One Nb atom on a site of W, hopping into a vacancy of that site's element beside it. A real glass needn't diffuse by vacancies, which can close up, above all when it's warm.", "method": "Plane-wave PAW DFT in our DFT code, in neutral cells at the host's own lattice, with a Gaussian smearing of 0.1 eV and no vibrational terms. r²SCAN relaxed the atoms to about 0.025 eV/Å, and ran climbing-image elastic bands to 0.06, at the one k-point (¼, ¼, ¼) and without the program's default test that a top has only one unstable direction. Its energies are single points with a search for lower electronic states, on a shifted 2×2×2 mesh, with a smooth cutoff centred on 510 eV, and are extrapolated to no smearing. PBEsol and RPBE have the same structures, scaled to the host's volume in that functional, with no relaxation or search of their own, so a very low barrier can come out negative. They start from r²SCAN's state, or for a foreign guest from V to Ni afresh, with a moment on it.", "search": "The learned potential PET-MAD-S 1.6 tried 24 random vacancies, each with up to three of its nearest like atoms. 23 stayed open at both ends of a hop with a barrier, and each took its easiest such hop. r²SCAN ran 12 of them for the host's own atom, and these are among those that it confirmed. So they aren't a fair sample of all its sites, and probably favour that atom over a guest. A guest starts from that atom's band. The potential also relaxed three bowed paths for it, and r²SCAN ran the lowest that went another way, if that was about as low. Other neighbours' hops, and the vacancy's way back round the guest, weren't tried.", "definitions": "The substitution energy is that of exchanging a host atom for the guest, with both elements as reservoirs. It and the binding count from any lower state to which the host relaxed once its atom was put back (host_settled_by_eV). A vacancy's formation energy is against its own element too. The binding is positive where the guest makes the vacancy cheaper to form. The barrier is the path's top over its start. The activation over the host's own atom is the guest's barrier, less that atom's on the same hop and less the binding. An element's reference is its crystal, relaxed in each functional: body-centred cubic Nb; body-centred cubic W. A rate is (kT/h) exp(−barrier/kT), with that prefactor assumed, for a guest that is already at the start. It ignores the hop back, and so is no rate of diffusion. Neighbours lie within 0.45 Å of the sum of the two covalent radii. Charges and volumes are Bader's, and are null where the program warned of unstable basins at or beside the guest, and for Be, whose charges proved erratic. Moments are Hirshfeld's, and in a host that is otherwise no magnet a small one on the cell alone may be an artefact. atoms_near lists those within 3.6 Å of the guest, by their x, y and z from it in Å. band is at the one k-point, and gives each image's distance of the guest from its start in Å, and its energy in eV. Of the other bands, an unfinished one was usually stopped as too high, so its top is no saddle, and one to no well ends under 0.05 eV below its top. band's_warnings are the program's own codes. estimated_change_at_a_relaxed_volume_eV comes from the pressures and the bulk modulus, and isn't included in any value.", "lab_check": "This sort of host hasn't been checked. In metallic glasses, changes between guests in the main method's mean activation over the host's own atom missed those in measured activation energies of diffusion by 105% of their size.", "known_errors": "Sites differ, and one guest's barriers in one host scatter by a median 60% of their mean. A missed path leaves a barrier too high. Twice as many bowed paths from another seed moved 48 barriers by a mean of 0.000 eV (0.0% of their mean size). Going from the one k-point to the mesh moved 1309 barriers of voids and vacancies by a mean of 0.05 eV (5% of their mean size), and a 3×3×3 mesh then moved 16 voids' barriers by a mean of 0.02 eV (1% of their mean size). VASP's r²SCAN, on the same structures, differed from 23 barriers by a mean of 0.005 eV (0.5% of their mean size). The test of a top's order left 13 voids' barriers unchanged, 12 of them in metallic glasses. Three more, in trial cells of nitrides, gave no comparison, as the repeat found a lower start. No larger cell was tried.", "the_host": {"cells": "3 periodic cells with no surface, chosen from four or five for a low energy and no strong Bragg peak, though so small a cell can be partly ordered or demixed. Learned potentials quenched them from the melt (PET-MAD-S 1.6 at about 300 K/ps), with springs to keep hot anions from pairing. The learned PET-MAD-S 1.6 annealed each briefly and kept whichever of 520 or more local disturbances, swaps of unlike atoms among them, lowered it, and r²SCAN relaxed it to about zero stress. Such a glass can still settle further, and a deposited film can be more porous, less pure or crystalline.", "atoms_in_a_cell": {"N": 36, "W": 72}, "in_r²SCAN_without_spin": {"density_g_cm3": 16.05, "one_cell's_rough_bulk_modulus_GPa": 280, "states_at_the_Fermi_level_per_eV_and_atom": 0.44, "mean_Bader_charges_e": {"N": -1.51, "W": 0.76}}}, "over_the_hops": {"on_W_sites": {"substitution_energy_eV": {"count": 4, "mean": {"r²SCAN": -0.65, "RPBE": -0.58}, "r²SCAN's_range": [-1.16, -0.32], "r²SCAN's_standard_error": 0.19, "methods'_agreement_beyond_0.05_eV": {"on_each_member's_sign": {"agree": 4, "disagree": 0}, "on_each_pair's_order": {"agree": 6, "disagree": 0}}}, "binding_to_the_vacancy_eV": {"count": 3, "mean": {"r²SCAN": 0.12, "PBEsol": 0.14, "RPBE": 0.1}, "r²SCAN's_range": [0.05], "r²SCAN's_standard_error": 0.06, "methods'_agreement_beyond_0.05_eV": {"on_each_member's_sign": {"agree": 1, "disagree": 0, "too_close_to_tell": 2}, "on_each_pair's_order": {"agree": 2, "disagree": 0, "too_close_to_tell": 1}}}, "barrier_eV": {"count": 4, "mean": {"r²SCAN": 1.12, "PBEsol": 1.12, "RPBE": 1.1}, "r²SCAN's_range": [0.68, 1.8], "r²SCAN's_standard_error": 0.25, "methods'_agreement_beyond_0.05_eV": {"on_each_member's_sign": {"agree": 4, "disagree": 0}, "on_each_pair's_order": {"agree": 6, "disagree": 0}}}, "activation_over_the_host's_own_atom_eV": {"count": 3, "mean": {"r²SCAN": -0.84, "PBEsol": -0.78, "RPBE": -0.75}, "r²SCAN's_range": [-0.99, -0.69], "r²SCAN's_standard_error": 0.09, "methods'_agreement_beyond_0.05_eV": {"on_each_member's_sign": {"agree": 3, "disagree": 0}, "on_each_pair's_order": {"agree": 3, "disagree": 0}}}}}, "hops": [{"hop": 1, "cell": 1, "between_sites_of": "W", "doubts": ["Some of these results are doubtful; see the notes after them."], "barrier_eV": {"r²SCAN": 0.68, "PBEsol": 0.64, "RPBE": 0.75}, "substitution_energy_eV": {"r²SCAN": -0.69, "PBEsol": -0.58, "RPBE": -0.61}, "binding_to_the_vacancy_eV": {"PBEsol": 0.27, "RPBE": 0.23}, "activation_over_the_host's_own_atom_eV": {"r²SCAN": -0.84, "PBEsol": -0.77, "RPBE": -0.72}, "barrier_of_the_host's_own_atom_eV": {"r²SCAN": 1.27, "PBEsol": 1.15, "RPBE": 1.23}, "vacancy's_formation_energy_with_no_guest_eV": {"r²SCAN": 0.19, "PBEsol": 0.34, "RPBE": 0.08}, "log10_of_the_hop's_rate_per_s": {"100 °C": {"r²SCAN": 3.7, "PBEsol": 4.2, "RPBE": 2.8, "spread": 1.4}, "400 °C": {"r²SCAN": 8.1, "PBEsol": 8.3, "RPBE": 7.6, "spread": 0.7}}, "in_r²SCAN": {"with_no_vacancy": {"distance_from_the_site_Å": 0.0, "neighbours": {"N": {"count": 2, "shortest_Å": 2.17, "mean_Å": 2.21}, "W": {"count": 13, "shortest_Å": 2.59, "mean_Å": 3.03}}, "charge_e": 0.99, "volume_Å³": 13.0, "moment_μB": 0.0}, "at_the_start": {"neighbours": {"N": {"count": 2, "shortest_Å": 2.16, "mean_Å": 2.2}, "W": {"count": 12, "shortest_Å": 2.65, "mean_Å": 3.07}}, "charge_e": 1.06, "volume_Å³": 14.6, "moment_μB": 0.0}, "at_the_top": {"neighbours": {"N": {"count": 4, "shortest_Å": 2.23, "mean_Å": 2.46}, "W": {"count": 9, "shortest_Å": 2.71, "mean_Å": 3.01}}, "charge_e": 1.15, "volume_Å³": 15.0, "moment_μB": 0.0, "atoms_near": "N -0.69 -0.47 2.07; N 0.07 0.31 -2.30; N 0.20 1.96 1.58; W 1.26 0.34 2.38; W 1.75 -0.89 -1.95; N -1.48 -2.23 -0.68; W -1.25 1.90 -1.58; W -1.81 1.33 1.75; W -1.39 -1.19 -2.34; W 2.39 -1.63 0.93; W 0.46 -2.91 -0.82; W 3.10 1.28 -0.73; W 0.16 -2.47 2.44"}, "moving_most_across_the_top": "the guest", "jump_Å": 1.93, "neighbours_left_behind": 8, "other_atoms_that_moved_over_1_Å": [], "band": [[0.0, 0.0], [0.4, 0.22], [0.7, 0.27], [1.2], [1.6, 0.35], [1.7, 0.33], [1.9, 0.53]], "band's_warnings": ["neb_end_point"], "moved_with_spin": false, "rise_in_the_cell's_pressure_from_start_to_top_GPa": -0.78, "estimated_change_at_a_relaxed_volume_eV": {"barrier": -0.05}}, "notes_on_the_results": {"doubts": ["The end lies under 0.05 eV below the top, on the band or in the single points, so the guest may fall straight back."]}}, {"hop": 2, "cell": 1, "between_sites_of": "W", "barrier_eV": {"r²SCAN": 1.17, "PBEsol": 1.09, "RPBE": 1.06}, "end_over_start_eV": {"r²SCAN": 0.72, "PBEsol": 0.6, "RPBE": 0.65}, "substitution_energy_eV": {"r²SCAN": -0.42, "PBEsol": -0.39, "RPBE": -0.39}, "binding_to_the_vacancy_eV": {"r²SCAN": 0.07, "PBEsol": 0.06, "RPBE": 0.03}, "activation_over_the_host's_own_atom_eV": {"r²SCAN": -0.69, "PBEsol": -0.58, "RPBE": -0.59}, "barrier_of_the_host's_own_atom_eV": {"r²SCAN": 1.78, "PBEsol": 1.6, "RPBE": 1.62}, "vacancy's_formation_energy_with_no_guest_eV": {"r²SCAN": 1.09, "PBEsol": 1.42, "RPBE": 1.06}, "log10_of_the_hop's_rate_per_s": {"100 °C": {"r²SCAN": -2.9, "PBEsol": -1.8, "RPBE": -1.5, "spread": 1.4}, "400 °C": {"r²SCAN": 4.4, "PBEsol": 5.0, "RPBE": 5.2, "spread": 0.8}}, "in_r²SCAN": {"with_no_vacancy": {"distance_from_the_site_Å": 0.2, "neighbours": {"N": {"count": 1, "shortest_Å": 2.58, "mean_Å": 2.58}, "W": {"count": 13, "shortest_Å": 2.61, "mean_Å": 3.0}}, "charge_e": 0.88, "volume_Å³": 13.8, "moment_μB": 0.0}, "at_the_start": {"neighbours": {"W": {"count": 11, "shortest_Å": 2.55, "mean_Å": 2.95}}, "charge_e": 0.84, "volume_Å³": 15.3, "moment_μB": 0.0}, "at_the_top": {"neighbours": {"N": {"count": 1, "shortest_Å": 2.63, "mean_Å": 2.63}, "W": {"count": 12, "shortest_Å": 2.56, "mean_Å": 3.08}}, "charge_e": 0.91, "volume_Å³": 15.2, "moment_μB": 0.0}, "moving_most_across_the_top": "the guest", "at_the_end": {"neighbours": {"N": {"count": 2, "shortest_Å": 2.17, "mean_Å": 2.2}, "W": {"count": 12, "shortest_Å": 2.66, "mean_Å": 3.01}}, "charge_e": 1.13, "volume_Å³": 13.9, "moment_μB": 0.0}, "jump_Å": 2.4, "neighbours_left_behind": 6, "other_atoms_that_moved_over_1_Å": [], "band": [[0.0, 0.0], [0.3, 0.14], [0.7, 0.51], [1.2, 0.88], [1.6], [2.1, 0.86], [2.4, 0.61]], "moved_with_spin": false, "rise_in_the_cell's_pressure_from_start_to_top_GPa": 0.18, "estimated_change_at_a_relaxed_volume_eV": {"barrier": 0.01}}}, {"hop": 3, "cell": 2, "between_sites_of": "W", "barrier_eV": {"r²SCAN": 1.8, "PBEsol": 1.9, "RPBE": 1.74}, "end_over_start_eV": {"r²SCAN": 0.76, "PBEsol": 0.8, "RPBE": 0.87}, "substitution_energy_eV": {"r²SCAN": -1.16, "PBEsol": -1.02}, "binding_to_the_vacancy_eV": {"r²SCAN": 0.05, "PBEsol": 0.08, "RPBE": 0.03}, "activation_over_the_host's_own_atom_eV": {"r²SCAN": -0.99, "PBEsol": -0.98, "RPBE": -0.95}, "barrier_of_the_host's_own_atom_eV": {"r²SCAN": 2.74, "PBEsol": 2.79, "RPBE": 2.66}, "vacancy's_formation_energy_with_no_guest_eV": {"PBEsol": 0.62, "RPBE": 0.01}, "log10_of_the_hop's_rate_per_s": {"100 °C": {"r²SCAN": -11.4, "PBEsol": -12.8, "RPBE": -10.7, "spread": 2.1}, "400 °C": {"r²SCAN": -0.3, "PBEsol": -1.1, "RPBE": 0.1, "spread": 1.2}}, "in_r²SCAN": {"with_no_vacancy": {"distance_from_the_site_Å": 0.1, "neighbours": {"N": {"count": 2, "shortest_Å": 2.1, "mean_Å": 2.18}, "W": {"count": 12, "shortest_Å": 2.86, "mean_Å": 3.03}}, "charge_e": 1.14, "volume_Å³": 13.8, "moment_μB": 0.0}, "at_the_start": {"neighbours": {"N": {"count": 2, "shortest_Å": 2.16, "mean_Å": 2.2}, "W": {"count": 11, "shortest_Å": 2.85, "mean_Å": 3.03}}, "charge_e": 1.13, "volume_Å³": 14.7, "moment_μB": 0.0}, "at_the_top": {"neighbours": {"N": {"count": 5, "shortest_Å": 2.08, "mean_Å": 2.28}, "W": {"count": 7, "shortest_Å": 2.72, "mean_Å": 3.02}}, "charge_e": 1.77, "volume_Å³": 12.6, "moment_μB": 0.0, "atoms_near": "N -0.61 -1.79 0.87; N -1.98 0.55 0.39; N 0.04 -1.27 -1.77; N 1.21 1.34 -1.35; W -0.06 -0.81 2.59; N 1.79 -0.50 2.07; W -0.46 1.89 2.05; W 1.86 -0.28 -2.24; W 1.14 -2.59 -0.77; W -2.70 -1.36 0.71; W 0.52 3.00 -0.63; N -1.93 1.03 -2.26; N -1.12 2.99 0.43; W -0.24 1.80 -3.06"}, "moving_most_across_the_top": "the guest", "at_the_end": {"neighbours": {"N": {"count": 5, "shortest_Å": 2.12, "mean_Å": 2.17}, "W": {"count": 9, "shortest_Å": 2.89, "mean_Å": 3.06}}, "charge_e": 1.78, "volume_Å³": 12.4, "moment_μB": 0.0}, "jump_Å": 2.74, "neighbours_left_behind": 8, "other_atoms_that_moved_over_1_Å": [], "band": [[0.0, 0.0], [0.1, 0.29], [0.2, 0.43], [0.0, 0.12], [0.3, 0.42], [0.4, 0.47], [0.9, 1.28], [1.6, 1.77], [2.2, 1.88], [2.7, 0.96], [2.7, 0.72]], "moved_with_spin": false, "rise_in_the_cell's_pressure_from_start_to_top_GPa": 0.9, "estimated_change_at_a_relaxed_volume_eV": {"barrier": 0.01}}}, {"hop": 4, "cell": 3, "between_sites_of": "W", "no_binding": "Beside the vacancy the guest led to an arrangement that is lower for the host's own atom too, and that gain would count as binding.", "barrier_eV": {"r²SCAN": 0.86, "PBEsol": 0.86, "RPBE": 0.86}, "end_over_start_eV": {"r²SCAN": 0.26, "PBEsol": 0.39, "RPBE": 0.39}, "substitution_energy_eV": {"r²SCAN": -0.32, "PBEsol": -0.28, "RPBE": -0.28}, "barrier_of_the_host's_own_atom_eV": {"r²SCAN": 0.93, "PBEsol": 0.78, "RPBE": 0.89}, "vacancy's_formation_energy_with_no_guest_eV": {"PBEsol": 1.9, "RPBE": 1.42}, "log10_of_the_hop's_rate_per_s": {"100 °C": {"r²SCAN": 1.3, "PBEsol": 1.3, "RPBE": 1.3, "spread": 0.0}, "400 °C": {"r²SCAN": 6.7, "PBEsol": 6.7, "RPBE": 6.7, "spread": 0.0}}, "in_r²SCAN": {"with_no_vacancy": {"distance_from_the_site_Å": 0.0, "neighbours": {"W": {"count": 12, "shortest_Å": 2.64, "mean_Å": 2.95}}, "charge_e": 0.8, "volume_Å³": 14.7, "moment_μB": 0.0}, "at_the_start": {"neighbours": {"W": {"count": 11, "shortest_Å": 2.63, "mean_Å": 2.98}}, "charge_e": 0.79, "volume_Å³": 15.8, "moment_μB": 0.0}, "at_the_top": {"neighbours": {"N": {"count": 1, "shortest_Å": 2.52, "mean_Å": 2.52}, "W": {"count": 9, "shortest_Å": 2.61, "mean_Å": 2.94}}, "charge_e": 0.89, "volume_Å³": 15.2, "moment_μB": 0.0, "atoms_near": "N -1.83 1.70 -0.32; W -0.10 -2.60 0.17; W 0.86 1.36 -2.14; W -0.76 1.72 1.94; W -0.29 -1.21 -2.40; W -1.37 -1.05 2.21; W 2.09 1.88 0.40; N 0.62 2.85 -0.76; W 2.30 -1.77 1.26; W 3.24 -0.25 -0.91; N -3.51 -0.45 -0.59; N -0.25 -3.08 -1.84"}, "moving_most_across_the_top": "the guest", "at_the_end": {"neighbours": {"N": {"count": 2, "shortest_Å": 2.06, "mean_Å": 2.07}, "W": {"count": 10, "shortest_Å": 2.69, "mean_Å": 3.07}}, "charge_e": 1.29, "volume_Å³": 14.4, "moment_μB": 0.0}, "jump_Å": 2.27, "neighbours_left_behind": 6, "other_atoms_that_moved_over_1_Å": [], "band": [[0.0, 0.0], [0.1, 0.27], [0.3, 0.43], [0.9, 0.82], [1.4, 0.51], [1.5, 0.34], [1.7, 0.21], [2.0, -0.04], [2.1, 0.06], [2.2, 0.17], [2.3, 0.22]], "band's_warnings": ["neb_end_point"], "moved_with_spin": false, "rise_in_the_cell's_pressure_from_start_to_top_GPa": -0.53, "estimated_change_at_a_relaxed_volume_eV": {"barrier": -0.02}}}], "run_times": ["r²SCAN relaxations and elastic bands in our DFT code, for a hop into a vacancy, 4 runs (107 atoms): 28 to 108 s each on one H200.", "searches for lower electronic states, and single points in r²SCAN, PBEsol and RPBE, in our DFT code, 7 runs (107 to 108 atoms): 32 to 92 s each on one H200.", "a search for paths on the learned potential PET-MAD-S 1.6, 4 runs (107 atoms): 343 to 704 s each on 4 vCPUs (AMD EPYC).", "r²SCAN relaxations and elastic bands in our DFT code, for a hop into a vacancy, 4 runs (107 atoms): 422 to 951 s each on 16 vCPUs (Intel Xeon, Intel Xeon 6975P-C).", "searches for lower electronic states, and single points in r²SCAN, PBEsol and RPBE, in our DFT code, 4 runs (107 atoms): 92 to 120 s each on one H100.", "r²SCAN relaxations in our DFT code, of a guest on the host's site, 4 runs (108 atoms): 92 to 256 s each on 8 vCPUs (AMD EPYC).", "searches for lower electronic states, and single points in r²SCAN, PBEsol and RPBE, in our DFT code, 4 runs (108 atoms): 802 to 2,087 s each on 16 vCPUs (AMD EPYC, Intel Xeon).", "r²SCAN relaxation of an element's crystal in our DFT code, 2 runs (1 atoms): 9 s each on 8 vCPUs (AMD EPYC).", "PBEsol relaxation of an element's crystal in our DFT code, 2 runs (1 atoms): 7 s each on 8 vCPUs (AMD EPYC).", "RPBE relaxation of an element's crystal in our DFT code, 2 runs (1 atoms): 6 to 8 s each on 8 vCPUs (AMD EPYC)."]}